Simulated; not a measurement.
{"material": "monolayer PbI₂ on graphite", "family": "contacts to monolayer semiconductors", "design": {"channel": "PbI2", "contact": "graphite", "face": null}, "system": "monolayer PbI₂ on graphite", "channel": "PbI₂", "contact": "graphite", "contact_structure": "Bernal", "contact_face": "(0001)", "method": "One unstrained sheet on a slab of the contact, relaxed in r²SCAN+rVV10 by our DFT code, with 0.1 eV of Gaussian smearing, from a structure that the learned potential PET-MAD had chosen and relaxed. The Fermi level and the electrostatic potential are from r²SCAN+rVV10 single points in our DFT code. The work of separation is from r²SCAN+rVV10 single points on the whole and its two parts, in our DFT code. The free sheet's HSE06 band edges, from our DFT code, with spin–orbit shifts from HSE06 runs with and without the coupling in our DFT code, are placed by the electrostatic potential at the sheet's innermost atoms. The values are the cells' weighted mean. The check against measurements used spin–orbit shifts from r²SCAN+rVV10 in VASP, and wasn't repeated with the shifts that are used here.", "check_against_measurements": {"summary": "Against published spectra of 18 monolayers on clean conductors (such as those of Bruix et al.), hole barriers were 0.20 eV off (root mean square, and 0.64 at worst), and the change from one channel to another 0.13 eV off, while three monolayer transistors' electron barriers (Xing et al. and Liu et al.) were 0.16 to 0.63 eV under the calculated ones. The change from one contact to another is much less sure: in those spectra it was 0.23 eV off, no better than predicting no change (0.20), and in devices, mostly of thicker flakes that were calculated as one sheet, it was 0.34 eV off against 0.42, a gain that rests on one laboratory's series, with only 5 of 14 large calculated changes measured at half their size or more. One more measured contact gave no result, as its relaxation didn't settle. A later comparison, with one spectrum each of MoSSe, WSSe, PtTe₂, phosphorene, arsenene and PbI₂ (such as that of Sakano et al.), was worse: their hole barriers were 0.38 eV off (0.73 for phosphorene), and a change of channel 0.41 eV, against 0.73 for predicting none. Beyond those, only the dichalcogenides of Mo and W, PtSe₂, InSe and GaSe were compared. The other properties, the metallic compounds and most of the other contacts weren't.", "properties": {"electron barrier": {"bar": "missed, with an error of 0.23 eV in a change of contact in spectra, against 0.20 for predicting no change, though it met the bar in devices and, over all the spectra, for a change of channel", "least_change_taken_as_resolved": "0.45 eV"}, "hole barrier": {"bar": "missed, with an error of 0.23 eV in a change of contact in spectra, against 0.20 for predicting no change, though it met the bar in devices and, over all the spectra, for a change of channel", "least_change_taken_as_resolved": "0.45 eV"}}, "failed": {"a barrier's change between two contacts, against spectra": "an error in a change of 0.23 eV, against a bar of 0.40 and 0.20 for predicting no change, though it beat that against devices"}}, "limits": "This is an ideal, clean and static contact to an undoped sheet, unlike a metal that is evaporated straight onto one. The free sheet's edges are moved rigidly, which leaves out the contact's screening of the gap and the mixing of their states. Barriers read from transistors can be far lower. Only pure Fe, Co and Ni have spin, and no charge density wave is looked for, though a contact's free top layer can relax into one. The sheet can shift one thin slab's work function by up to about 0.3 eV.", "definitions": "The electron barrier is the sheet's conduction edge less the Fermi level, and the hole barrier the Fermi level less its valence edge. The spacing is between the two facing planes of atoms. The work of separation parts the two without letting either relax.", "free_sheet": {"structure": "1T", "lattice_A": [4.556, 4.556], "ionisation_energy_eV": 6.732, "electron_affinity_eV": 4.278}, "values": {"electron_barrier_eV": 0.092, "hole_barrier_eV": 2.362, "work_function_of_slab_underside_eV": 4.276, "vacuum_level_change_on_adding_sheet_eV": 0.096, "rigid_work_of_separation_J_per_m2": 0.219, "spacing_between_outer_planes_A": null}, "cells": [{"contact_thickness": "3 layers", "contact_strains": [0.0293, 0.0293], "area_A2": 71.9, "weight": 0.382, "values": {"electron_barrier_eV": 0.339, "hole_barrier_eV": 2.115, "work_function_of_slab_underside_eV": 4.538, "vacuum_level_change_on_adding_sheet_eV": 0.082, "rigid_work_of_separation_J_per_m2": 0.211, "spacing_between_outer_planes_A": null}, "largest_force_eV_per_A": 0.034, "structure_from_learned_potential": {"cell_A": [[9.111, 0.0, 0.0], [-4.556, 7.891, 0.0], [0.0, 0.0, 28.912]], "symbols": ["I", "Pb", "I", "I", "Pb", "I", "I", "Pb", "I", "I", "Pb", "I", "C", "C", "C", "C", "C", "C", "C", "C", "C", "C", "C", "C", "C", "C", "C", "C", "C", "C", "C", "C", "C", "C", "C", "C", "C", "C", "C", "C", "C", "C", "C", "C", "C", "C", "C", "C", "C", "C", "C", "C", "C", "C", "C", "C", "C", "C", "C", "C", "C", "C", "C", "C", "C", "C", "C", "C", "C", "C", "C", "C", "C", "C", "C", "C", "C", "C", "C", "C", "C", "C", "C", "C", "C", "C", "C", "C", "C", "C"], "positions_A": [[4.685, 8.133, 21.9], [4.678, 10.773, 20.024], [6.965, 9.458, 18.125], [2.404, 12.089, 21.912], [2.414, 14.718, 20.02], [4.686, 13.387, 18.108], [9.24, 8.157, 21.907], [9.236, 10.785, 20.02], [11.51, 9.463, 18.117], [6.955, 12.093, 21.906], [6.954, 14.722, 20.014], [9.242, 13.417, 18.115], [0.066, -0.026, 14.426], [2.519, 0.581, 14.423], [0.767, 2.402, 14.425], [-0.986, 4.223, 14.428], [-2.738, 6.044, 14.424], [4.972, 1.188, 14.426], [3.22, 3.01, 14.426], [1.468, 4.83, 14.425], [-0.285, 6.652, 14.423], [7.425, 1.795, 14.422], [5.673, 3.616, 14.426], [3.92, 5.437, 14.422], [2.168, 7.258, 14.423], [3.57, 6.853, 14.425], [-3.088, 7.46, 14.426], [-0.285, 1.391, 14.425], [7.075, 3.212, 14.425], [5.322, 5.032, 14.422], [3.92, 0.177, 14.424], [2.168, 1.998, 14.422], [0.416, 3.818, 14.427], [-1.336, 5.64, 14.425], [6.374, 0.783, 14.422], [4.621, 2.604, 14.427], [2.869, 4.426, 14.425], [1.117, 6.247, 14.423], [0.0, 0.0, 10.77], [2.453, 0.607, 10.77], [0.701, 2.428, 10.77], [-1.051, 4.249, 10.77], [-2.804, 6.07, 10.77], [4.906, 1.214, 10.77], [3.154, 3.035, 10.77], [1.402, 4.856, 10.77], [-0.35, 6.677, 10.77], [7.359, 1.821, 10.77], [5.607, 3.642, 10.77], [3.855, 5.463, 10.77], [2.103, 7.284, 10.77], [7.71, 0.405, 10.77], [1.051, 1.012, 10.77], [-0.701, 2.833, 10.77], [-2.453, 4.654, 10.77], [4.906, 6.474, 10.77], [3.504, 1.619, 10.77], [1.752, 3.44, 10.77], [0.0, 5.26, 10.77], [-1.752, 7.081, 10.77], [5.958, 2.226, 10.77], [4.205, 4.046, 10.77], [2.453, 5.868, 10.77], [0.701, 7.688, 10.77], [0.0, 0.0, 7.0], [2.453, 0.607, 7.0], [0.701, 2.428, 7.0], [-1.051, 4.249, 7.0], [-2.804, 6.07, 7.0], [4.906, 1.214, 7.0], [3.154, 3.035, 7.0], [1.402, 4.856, 7.0], [-0.35, 6.677, 7.0], [7.359, 1.821, 7.0], [5.607, 3.642, 7.0], [3.855, 5.463, 7.0], [2.103, 7.284, 7.0], [3.504, 6.879, 7.0], [-3.154, 7.486, 7.0], [-0.35, 1.416, 7.0], [7.009, 3.237, 7.0], [5.257, 5.058, 7.0], [3.855, 0.202, 7.0], [2.103, 2.023, 7.0], [0.35, 3.844, 7.0], [-1.402, 5.665, 7.0], [6.308, 0.809, 7.0], [4.556, 2.63, 7.0], [2.804, 4.451, 7.0], [1.051, 6.272, 7.0]]}, "structure_after_dft": {"cell_A": [[9.111, 0.0, 0.0], [-4.556, 7.891, 0.0], [0.0, 0.0, 28.912]], "symbols": ["I", "Pb", "I", "I", "Pb", "I", "I", "Pb", "I", "I", "Pb", "I", "C", "C", "C", "C", "C", "C", "C", "C", "C", "C", "C", "C", "C", "C", "C", "C", "C", "C", "C", "C", "C", "C", "C", "C", "C", "C", "C", "C", "C", "C", "C", "C", "C", "C", "C", "C", "C", "C", "C", "C", "C", "C", "C", "C", "C", "C", "C", "C", "C", "C", "C", "C", "C", "C", "C", "C", "C", "C", "C", "C", "C", "C", "C", "C", "C", "C", "C", "C", "C", "C", "C", "C", "C", "C", "C", "C", "C", "C"], "positions_A": [[4.679, 8.143, 21.835], [4.681, 10.779, 19.95], [6.962, 9.462, 18.059], [2.406, 12.092, 21.844], [2.402, 14.719, 19.947], [4.678, 13.403, 18.046], [9.237, 8.142, 21.838], [9.241, 10.774, 19.953], [11.52, 9.465, 18.049], [6.961, 12.094, 21.838], [6.958, 14.721, 19.94], [9.235, 13.398, 18.05], [0.066, -0.025, 14.326], [2.519, 0.582, 14.321], [0.767, 2.403, 14.324], [-0.986, 4.224, 14.326], [-2.738, 6.045, 14.324], [4.972, 1.189, 14.325], [3.22, 3.01, 14.327], [1.467, 4.831, 14.326], [-0.285, 6.652, 14.323], [7.425, 1.796, 14.319], [5.673, 3.617, 14.325], [3.921, 5.438, 14.322], [2.168, 7.259, 14.324], [3.57, 6.854, 14.326], [-3.088, 7.461, 14.325], [-0.285, 1.392, 14.324], [7.075, 3.212, 14.324], [5.322, 5.033, 14.322], [3.92, 0.177, 14.324], [2.168, 1.998, 14.321], [0.416, 3.819, 14.327], [-1.336, 5.64, 14.325], [6.374, 0.784, 14.321], [4.621, 2.606, 14.328], [2.869, 4.426, 14.327], [1.117, 6.247, 14.324], [0.0, 0.0, 10.76], [2.453, 0.607, 10.76], [0.701, 2.428, 10.76], [-1.051, 4.249, 10.76], [-2.804, 6.07, 10.76], [4.906, 1.214, 10.76], [3.154, 3.035, 10.76], [1.402, 4.856, 10.76], [-0.35, 6.677, 10.76], [7.359, 1.821, 10.76], [5.607, 3.642, 10.76], [3.855, 5.463, 10.76], [2.103, 7.284, 10.76], [7.71, 0.405, 10.76], [1.051, 1.012, 10.76], [-0.701, 2.833, 10.76], [-2.453, 4.654, 10.76], [4.906, 6.474, 10.76], [3.504, 1.619, 10.76], [1.752, 3.44, 10.76], [0.0, 5.26, 10.76], [-1.752, 7.081, 10.76], [5.958, 2.226, 10.76], [4.205, 4.046, 10.76], [2.453, 5.868, 10.76], [0.701, 7.688, 10.76], [0.0, 0.0, 7.138], [2.453, 0.607, 7.138], [0.701, 2.428, 7.138], [-1.051, 4.249, 7.138], [-2.804, 6.07, 7.138], [4.906, 1.214, 7.138], [3.154, 3.035, 7.138], [1.402, 4.856, 7.138], [-0.35, 6.677, 7.138], [7.359, 1.821, 7.138], [5.607, 3.642, 7.138], [3.855, 5.463, 7.138], [2.103, 7.284, 7.138], [3.504, 6.879, 7.138], [-3.154, 7.486, 7.138], [-0.35, 1.416, 7.138], [7.009, 3.237, 7.138], [5.257, 5.058, 7.138], [3.855, 0.202, 7.138], [2.103, 2.023, 7.138], [0.35, 3.844, 7.138], [-1.402, 5.665, 7.138], [6.308, 0.809, 7.138], [4.556, 2.63, 7.138], [2.804, 4.451, 7.138], [1.051, 6.272, 7.138]]}}, {"contact_thickness": "3 layers", "contact_strains": [-0.0181, -0.0181], "area_A2": 125.82, "weight": 0.618, "values": {"electron_barrier_eV": -0.06, "hole_barrier_eV": 2.514, "work_function_of_slab_underside_eV": 4.115, "vacuum_level_change_on_adding_sheet_eV": 0.104, "rigid_work_of_separation_J_per_m2": 0.224, "spacing_between_outer_planes_A": null}, "largest_force_eV_per_A": 0.036, "structure_from_learned_potential": {"cell_A": [[-2.278, 11.836, 0.0], [-9.111, -7.891, 0.0], [0.0, 0.0, 28.81]], "symbols": ["I", "Pb", "I", "I", "Pb", "I", "I", "Pb", "I", "I", "Pb", "I", "I", "Pb", "I", "I", "Pb", "I", "I", "Pb", "I", "C", "C", "C", "C", "C", "C", "C", "C", "C", "C", "C", "C", "C", "C", "C", "C", "C", "C", "C", "C", "C", "C", "C", "C", "C", "C", "C", "C", "C", "C", "C", "C", "C", "C", "C", "C", "C", "C", "C", "C", "C", "C", "C", "C", "C", "C", "C", "C", "C", "C", "C", "C", "C", "C", "C", "C", "C", "C", "C", "C", "C", "C", "C", "C", "C", "C", "C", "C", "C", "C", "C", "C", "C", "C", "C", "C", "C", "C", "C", "C", "C", "C", "C", "C", "C", "C", "C", "C", "C", "C", "C", "C", "C", "C", "C", "C", "C", "C", "C", "C", "C", "C", "C", "C", "C", "C", "C", "C", "C", "C", "C", "C", "C", "C", "C", "C", "C", "C", "C", "C", "C", "C", "C", "C", "C", "C", "C", "C", "C", "C", "C", "C", "C", "C", "C", "C", "C", "C", "C", "C", "C", "C", "C", "C", "C", "C", "C", "C", "C", "C"], "positions_A": [[-14.554, -2.542, 21.804], [-14.563, 0.071, 19.892], [-12.288, -1.258, 17.994], [-16.824, 1.369, 21.804], [-16.818, 4.012, 19.94], [-14.548, 2.723, 17.991], [-12.274, 1.383, 21.76], [-12.26, 4.025, 19.892], [-9.964, 2.679, 17.992], [-14.52, 5.326, 21.804], [-14.548, 7.968, 19.934], [-12.288, 6.677, 17.997], [-7.726, 1.369, 21.808], [-7.722, 4.013, 19.939], [-5.44, 2.7, 18.047], [-10.006, 5.334, 21.81], [-9.995, 7.961, 19.917], [-7.741, 6.609, 17.994], [-12.263, 9.281, 21.809], [-12.266, 11.894, 19.901], [-9.95, 10.588, 17.999], [-1.788, 9.507, 14.354], [-3.611, 7.93, 14.362], [-10.444, -0.75, 14.363], [-5.432, 6.351, 14.391], [-3.155, 5.561, 14.392], [-0.878, 4.773, 14.381], [-7.255, 4.774, 14.395], [-4.977, 3.985, 14.424], [-2.699, 3.195, 14.416], [-0.421, 2.406, 14.371], [-9.077, 3.196, 14.37], [-6.8, 2.406, 14.411], [-4.522, 1.617, 14.424], [-2.244, 0.827, 14.4], [0.034, 0.039, 14.367], [-8.622, 0.829, 14.375], [-6.345, 0.039, 14.395], [-4.067, -0.75, 14.386], [-1.788, -1.539, 14.365], [-8.167, -1.54, 14.357], [-5.889, -2.328, 14.37], [-3.611, -3.118, 14.367], [-7.711, -3.906, 14.355], [-5.433, -4.695, 14.358], [-7.255, -6.274, 14.368], [-10.445, 2.932, 14.353], [-3.155, 9.245, 14.354], [-9.989, 0.565, 14.362], [-4.977, 7.666, 14.374], [-2.699, 6.878, 14.364], [-9.534, -1.802, 14.366], [-6.798, 6.088, 14.38], [-4.521, 5.3, 14.408], [-2.244, 4.51, 14.403], [-9.078, -4.169, 14.368], [-8.622, 4.511, 14.381], [-6.344, 3.721, 14.416], [-4.066, 2.932, 14.428], [-1.789, 2.142, 14.396], [-8.622, -6.537, 14.368], [-8.167, 2.143, 14.386], [-5.889, 1.354, 14.416], [-3.611, 0.564, 14.408], [-1.333, -0.224, 14.379], [-7.711, -0.223, 14.373], [-5.434, -1.013, 14.389], [-3.155, -1.803, 14.366], [-7.255, -2.592, 14.359], [-4.977, -3.38, 14.365], [-6.8, -4.959, 14.358], [-1.822, 9.469, 10.784], [-3.645, 7.891, 10.784], [-10.478, -0.789, 10.784], [-5.467, 6.313, 10.784], [-3.189, 5.524, 10.784], [-0.911, 4.734, 10.784], [-7.289, 4.734, 10.784], [-5.011, 3.945, 10.784], [-2.733, 3.156, 10.784], [-0.456, 2.367, 10.784], [-9.112, 3.156, 10.784], [-6.834, 2.367, 10.784], [-4.556, 1.578, 10.784], [-2.278, 0.789, 10.784], [0.0, 0.0, 10.784], [-8.656, 0.789, 10.784], [-6.378, 0.0, 10.784], [-4.1, -0.789, 10.784], [-1.822, -1.578, 10.784], [-8.2, -1.578, 10.784], [-5.922, -2.367, 10.784], [-3.645, -3.156, 10.784], [-7.745, -3.945, 10.784], [-5.467, -4.734, 10.784], [-7.289, -6.313, 10.784], [-9.567, 1.841, 10.784], [-2.278, 8.154, 10.784], [-9.112, -0.526, 10.784], [-4.1, 6.576, 10.784], [-1.822, 5.787, 10.784], [-8.656, -2.893, 10.784], [-5.922, 4.998, 10.784], [-3.645, 4.208, 10.784], [-1.367, 3.419, 10.784], [-8.2, -5.26, 10.784], [-7.745, 3.419, 10.784], [-5.467, 2.63, 10.784], [-3.189, 1.841, 10.784], [-0.911, 1.052, 10.784], [-10.023, 4.208, 10.784], [-7.289, 1.052, 10.784], [-5.011, 0.263, 10.784], [-2.733, -0.526, 10.784], [-2.733, 10.521, 10.784], [-6.834, -1.315, 10.784], [-4.556, -2.104, 10.784], [-4.556, 8.943, 10.784], [-6.378, -3.682, 10.784], [-6.378, 7.365, 10.784], [-8.2, 5.787, 10.784], [-1.822, 9.469, 7.0], [-3.645, 7.891, 7.0], [-10.478, -0.789, 7.0], [-5.467, 6.313, 7.0], [-3.189, 5.524, 7.0], [-0.911, 4.734, 7.0], [-7.289, 4.734, 7.0], [-5.011, 3.945, 7.0], [-2.733, 3.156, 7.0], [-0.456, 2.367, 7.0], [-9.112, 3.156, 7.0], [-6.834, 2.367, 7.0], [-4.556, 1.578, 7.0], [-2.278, 0.789, 7.0], [0.0, 0.0, 7.0], [-8.656, 0.789, 7.0], [-6.378, 0.0, 7.0], [-4.1, -0.789, 7.0], [-1.822, -1.578, 7.0], [-8.2, -1.578, 7.0], [-5.922, -2.367, 7.0], [-3.645, -3.156, 7.0], [-7.745, -3.945, 7.0], [-5.467, -4.734, 7.0], [-7.289, -6.313, 7.0], [-10.478, 2.893, 7.0], [-3.189, 9.206, 7.0], [-10.023, 0.526, 7.0], [-5.011, 7.628, 7.0], [-2.733, 6.839, 7.0], [-9.567, -1.841, 7.0], [-6.834, 6.05, 7.0], [-4.556, 5.26, 7.0], [-2.278, 4.471, 7.0], [-9.112, -4.208, 7.0], [-8.656, 4.471, 7.0], [-6.378, 3.682, 7.0], [-4.1, 2.893, 7.0], [-1.822, 2.104, 7.0], [-8.656, -6.576, 7.0], [-8.2, 2.104, 7.0], [-5.922, 1.315, 7.0], [-3.645, 0.526, 7.0], [-1.367, -0.263, 7.0], [-7.745, -0.263, 7.0], [-5.467, -1.052, 7.0], [-3.189, -1.841, 7.0], [-7.289, -2.63, 7.0], [-5.011, -3.419, 7.0], [-6.834, -4.998, 7.0]]}, "structure_after_dft": {"cell_A": [[-2.278, 11.836, 0.0], [-9.111, -7.891, 0.0], [0.0, 0.0, 28.81]], "symbols": ["I", "Pb", "I", "I", "Pb", "I", "I", "Pb", "I", "I", "Pb", "I", "I", "Pb", "I", "I", "Pb", "I", "I", "Pb", "I", "C", "C", "C", "C", "C", "C", "C", "C", "C", "C", "C", "C", "C", "C", "C", "C", "C", "C", "C", "C", "C", "C", "C", "C", "C", "C", "C", "C", "C", "C", "C", "C", "C", "C", "C", "C", "C", "C", "C", "C", "C", "C", "C", "C", "C", "C", "C", "C", "C", "C", "C", "C", "C", "C", "C", "C", "C", "C", "C", "C", "C", "C", "C", "C", "C", "C", "C", "C", "C", "C", "C", "C", "C", "C", "C", "C", "C", "C", "C", "C", "C", "C", "C", "C", "C", "C", "C", "C", "C", "C", "C", "C", "C", "C", "C", "C", "C", "C", "C", "C", "C", "C", "C", "C", "C", "C", "C", "C", "C", "C", "C", "C", "C", "C", "C", "C", "C", "C", "C", "C", "C", "C", "C", "C", "C", "C", "C", "C", "C", "C", "C", "C", "C", "C", "C", "C", "C", "C", "C", "C", "C", "C", "C", "C", "C", "C", "C", "C", "C", "C"], "positions_A": [[-14.545, -2.562, 21.742], [-14.548, 0.066, 19.849], [-12.269, -1.25, 17.953], [-16.826, 1.378, 21.742], [-16.828, 4.012, 19.855], [-14.556, 2.694, 17.95], [-12.272, 1.383, 21.74], [-12.274, 4.011, 19.847], [-9.989, 2.699, 17.955], [-14.546, 5.326, 21.741], [-14.546, 7.958, 19.853], [-12.27, 6.641, 17.95], [-7.717, 1.382, 21.744], [-7.715, 4.015, 19.856], [-5.438, 2.699, 17.964], [-9.999, 5.328, 21.741], [-9.994, 7.958, 19.852], [-7.716, 6.641, 17.954], [-12.268, 9.275, 21.742], [-12.271, 11.905, 19.852], [-9.992, 10.59, 17.956], [-1.789, 9.507, 14.271], [-3.611, 7.928, 14.274], [-10.445, -0.751, 14.273], [-5.434, 6.35, 14.289], [-3.156, 5.561, 14.286], [-0.878, 4.772, 14.282], [-7.256, 4.772, 14.293], [-4.978, 3.983, 14.307], [-2.7, 3.194, 14.3], [-0.423, 2.405, 14.276], [-9.079, 3.194, 14.279], [-6.801, 2.405, 14.302], [-4.523, 1.616, 14.308], [-2.245, 0.827, 14.294], [0.033, 0.038, 14.278], [-8.623, 0.827, 14.283], [-6.345, 0.038, 14.293], [-4.067, -0.752, 14.286], [-1.79, -1.54, 14.276], [-8.167, -1.54, 14.27], [-5.889, -2.329, 14.282], [-3.611, -3.118, 14.278], [-7.712, -3.908, 14.275], [-5.434, -4.697, 14.272], [-7.256, -6.275, 14.28], [-10.445, 2.931, 14.27], [-3.156, 9.244, 14.273], [-9.99, 0.564, 14.276], [-4.978, 7.666, 14.282], [-2.7, 6.876, 14.272], [-9.534, -1.803, 14.275], [-6.8, 6.088, 14.283], [-4.522, 5.298, 14.297], [-2.245, 4.509, 14.292], [-9.079, -4.171, 14.277], [-8.623, 4.509, 14.286], [-6.345, 3.72, 14.304], [-4.067, 2.931, 14.309], [-1.789, 2.142, 14.289], [-8.623, -6.538, 14.278], [-8.168, 2.142, 14.29], [-5.89, 1.353, 14.305], [-3.612, 0.564, 14.299], [-1.334, -0.225, 14.284], [-7.712, -0.225, 14.28], [-5.434, -1.014, 14.29], [-3.156, -1.803, 14.275], [-7.256, -2.592, 14.275], [-4.978, -3.382, 14.279], [-6.8, -4.96, 14.275], [-1.822, 9.469, 10.763], [-3.645, 7.891, 10.763], [-10.478, -0.789, 10.763], [-5.467, 6.313, 10.763], [-3.189, 5.524, 10.763], [-0.911, 4.734, 10.763], [-7.289, 4.734, 10.763], [-5.011, 3.945, 10.763], [-2.733, 3.156, 10.763], [-0.456, 2.367, 10.763], [-9.112, 3.156, 10.763], [-6.834, 2.367, 10.763], [-4.556, 1.578, 10.763], [-2.278, 0.789, 10.763], [0.0, 0.0, 10.763], [-8.656, 0.789, 10.763], [-6.378, 0.0, 10.763], [-4.1, -0.789, 10.763], [-1.822, -1.578, 10.763], [-8.2, -1.578, 10.763], [-5.922, -2.367, 10.763], [-3.645, -3.156, 10.763], [-7.745, -3.945, 10.763], [-5.467, -4.734, 10.763], [-7.289, -6.313, 10.763], [-9.567, 1.841, 10.763], [-2.278, 8.154, 10.763], [-9.112, -0.526, 10.763], [-4.1, 6.576, 10.763], [-1.822, 5.787, 10.763], [-8.656, -2.893, 10.763], [-5.922, 4.998, 10.763], [-3.645, 4.208, 10.763], [-1.367, 3.419, 10.763], [-8.2, -5.26, 10.763], [-7.745, 3.419, 10.763], [-5.467, 2.63, 10.763], [-3.189, 1.841, 10.763], [-0.911, 1.052, 10.763], [-10.023, 4.208, 10.763], [-7.289, 1.052, 10.763], [-5.011, 0.263, 10.763], [-2.733, -0.526, 10.763], [-2.733, 10.521, 10.763], [-6.834, -1.315, 10.763], [-4.556, -2.104, 10.763], [-4.556, 8.943, 10.763], [-6.378, -3.682, 10.763], [-6.378, 7.365, 10.763], [-8.2, 5.787, 10.763], [-1.822, 9.469, 7.139], [-3.645, 7.891, 7.139], [-10.478, -0.789, 7.139], [-5.467, 6.313, 7.139], [-3.189, 5.524, 7.139], [-0.911, 4.734, 7.139], [-7.289, 4.734, 7.139], [-5.011, 3.945, 7.139], [-2.733, 3.156, 7.139], [-0.456, 2.367, 7.139], [-9.112, 3.156, 7.139], [-6.834, 2.367, 7.139], [-4.556, 1.578, 7.139], [-2.278, 0.789, 7.139], [0.0, 0.0, 7.139], [-8.656, 0.789, 7.139], [-6.378, 0.0, 7.139], [-4.1, -0.789, 7.139], [-1.822, -1.578, 7.139], [-8.2, -1.578, 7.139], [-5.922, -2.367, 7.139], [-3.645, -3.156, 7.139], [-7.745, -3.945, 7.139], [-5.467, -4.734, 7.139], [-7.289, -6.313, 7.139], [-10.478, 2.893, 7.139], [-3.189, 9.206, 7.139], [-10.023, 0.526, 7.139], [-5.011, 7.628, 7.139], [-2.733, 6.839, 7.139], [-9.567, -1.841, 7.139], [-6.834, 6.05, 7.139], [-4.556, 5.26, 7.139], [-2.278, 4.471, 7.139], [-9.112, -4.208, 7.139], [-8.656, 4.471, 7.139], [-6.378, 3.682, 7.139], [-4.1, 2.893, 7.139], [-1.822, 2.104, 7.139], [-8.656, -6.576, 7.139], [-8.2, 2.104, 7.139], [-5.922, 1.315, 7.139], [-3.645, 0.526, 7.139], [-1.367, -0.263, 7.139], [-7.745, -0.263, 7.139], [-5.467, -1.052, 7.139], [-3.189, -1.841, 7.139], [-7.289, -2.63, 7.139], [-5.011, -3.419, 7.139], [-6.834, -4.998, 7.139]]}}], "notes_on_the_results": {"why_null": "Values of spacing_between_outer_planes_A that aren't known to be sound are left out."}, "run_times": ["starting structure from the learned potential PET-MAD, 2 runs (90 to 171 atoms): 52 to 148 s each on 16 vCPUs (AMD EPYC).", "r²SCAN+rVV10 relaxation in our DFT code (90 atoms): 93 s on 16 vCPUs (AMD EPYC).", "r²SCAN+rVV10 single point in our DFT code, 2 runs (90 to 171 atoms): 112 to 201 s each on 60 vCPUs (AMD EPYC).", "r²SCAN+rVV10 single points on the whole and its two parts in our DFT code (90 atoms): 51 s on 16 vCPUs (AMD EPYC).", "r²SCAN+rVV10 relaxation in our DFT code (171 atoms): 208 s on 60 vCPUs (AMD EPYC).", "r²SCAN+rVV10 single points on the whole and its two parts in our DFT code (171 atoms): 147 s on 60 vCPUs (AMD EPYC).", "HSE06 run on the free sheet of PbI₂ for its spin–orbit shifts, without the coupling, started from r²SCAN, in our DFT code (3 atoms): 760 s on 16 vCPUs (Intel Xeon).", "HSE06 run on the free sheet of PbI₂ for its spin–orbit shifts, with the coupling, started from r²SCAN, in our DFT code (3 atoms): 3,174 s on 16 vCPUs (Intel Xeon)."]}